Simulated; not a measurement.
{"material": "amorphous SiO₂/largely crystalline HfO₂ with an oxide layer of 75% Dy and 25% Cs", "family": "dipole layers between amorphous silica and largely crystalline hafnia", "design": {"dopant": "Dy", "codopant": "Cs", "share": 25}, "added_cations_1e14_per_cm2": {"Cs": 1.81, "Dy": 5.44}, "method": "Learned potentials made this structure. NEP89 quenched the two films, and PET-MAD relaxed them, and then, with every mass set to 25 u, melted the middle of the stack at 5000 K, held it at 3200 K for 4.5 ps, cooled it to 1400 K in 9 ps and then to 100 K, and relaxed it. r²SCAN in our DFT code at 500 eV (PAW, Γ point, dipole correction) then relaxed it for up to 12 steps, towards 0.12 eV/Å. Atoms tagged 0 stayed where the potentials put them, and those tagged 2 moved as one body. The undoped stacks' and crystalline oxides' values were calculated beforehand in our DFT code, with the same PAW files. A threshold shift is the vacuum step of a blank, which is the same stack with a layer of HfO₂, less this stack's. The learned potential is poor for open 4f shells, so it melted Y in place of Dy, and only the DFT relaxation tells the two apart. There Dy is trivalent, with its 4f electrons held in the core, so their levels are left out of the gap.", "check_against_measurements": {"summary": "This method missed its check against measured shifts twice. At first, against the stack with no layer, only three of La, Al, Y, Mg and Sc had the right sign, where four were asked. The blank was brought in after that, and Ti, Ta, Sr and three lanthanides were tried, the last with Y standing in for them in the melt. Differences between layers were then 0.32 V off (root mean square), where 0.25 was allowed and predicting no change gives 0.44. Against the blank, ten of the 11 shifts were too negative, and two of the three measured as positive weren't reproduced. The most negative shift was about twice the largest reported for it, and for the four new elements with negative measured shifts, differences were no better than predicting none. So the check supports a large change's direction, and not its size. Most measured doses are unknown, and two values are inferred from abstracts. The other elements, and the gap, thickness and energy, are unchecked.", "properties": {"threshold shift": {"bar": "missed, with differences between layers 0.32 V off, where 0.25 was allowed and predicting no change gives 0.44, and two of three measured positive shifts not reproduced", "least_change_taken_as_resolved": "0.75 V"}}}, "limits": "There is no silicon channel, gate metal or fixed charge, and the layer was put at the interface by hand. The potentials have no explicit long-range electrostatics. PET-MAD's energies favour large dipoles more than r²SCAN's do, so it probably exaggerates differences between layers. The slab's free faces can set its gap. The melt's height is fixed by an assumed volume for each oxide, which the added thickness mostly repeats.", "caution": "Some of these results are doubtful; see the notes after them.", "zero_of_the_shifts": "The blank only adds HfO₂ to HfO₂, which should shift nothing, yet its vacuum step lies 0.26 ± 0.05 V from that of the stack with no layer, for an unknown cause. So the zero of these shifts is unsure by about that much, and those from the blank were mostly more negative than the measured ones.", "cells": 125, "threshold_shift_V": {"mean": -0.76, "standard_error": 0.079}, "added_thickness_angstrom": {"mean": 2.876, "standard_error": 0.025}, "slab_gap_r2SCAN_plus_HSE06_opening_eV": {"mean": 4.81, "standard_error": 0.049}, "energy_per_cation_from_crystalline_oxide_eV": {"mean": -0.507, "standard_error": 0.031}, "single_cells_shifts_V": [0.43, -1.26, -0.58, 0.21, -0.9, -1.74, -0.74, -1.25, 0.16, -1.32, -0.75, -2.22, -1.7, -3.11, -0.11, -0.15, -2.14, 0.63, -0.84, -0.42, -0.96, -0.32, -0.51, -0.65, -0.18, -0.73, -1.51, -1.82, -0.95, 1.64, -1.05, -1.38, -1.14, -2.65, -1.08, -1.26, -0.42, 0.02, 0.55, -1.77, -0.99, -0.28, -0.63, -0.77, 0.91, 0.2, -0.95, -1.86, -1.03, -1.85, -1.49, 0.56, -0.94, -1.07, -1.25, -0.29, -1.4, -1.33, -0.27, -1.83, -0.34, -1.04, 0.04, -0.94, 0.47, -0.26, -0.58, -1.28, 0.7, -0.71, 0.67, -0.84, -0.92, -0.97, -2.72, -0.11, -1.09, -0.76, -1.28, 0.56, -1.94, -1.4, 0.27, -1.15, -1.18, 0.08, -1.21, -0.32, 0.2, 0.8, -2.2, -0.43, 0.25, -1.49, -2.34, -0.44, -0.47, -1.97, -0.1, 0.23, -0.5, -0.77, 0.25, 0.29, -0.1, -0.09, -1.22, -2.29, -0.87, -2.11, 1.25, -0.85, -1.58, -1.79, 0.3, 0.09, -1.07, -1.85, 0.15, 0.26, -2.02, -0.91, -1.79, -0.69, -0.31], "report": "Means over 125 cells, each ± its standard error. Learned potentials melted, quenched and relaxed them, and r²SCAN relaxed their middles further.\nLeft out: 2 because an atom of the melt reached an outer face; 1 because the gap was under 0.2 eV.\nThreshold shift from the blank: −0.76 ± 0.08 V. Single cells scatter by 0.89 V, with quartiles of −1.28, −0.84 and −0.11 V.\nThat is a dipole of −0.28 ± 0.03 D for each added cation, counted positive where the hafnia's side is positive.\nFrom the stack with no layer, the shift would be −0.49 ± 0.09 V. The check against measurements didn't settle which zero is better.\nFormal ionic charges on the same atoms, with no electronic screening, would give −0.84 ± 0.32 V from the blank.\nIn 4 of the cells, HSE06 at fixed atoms moves the shift by +0.00 ± 0.02 V. That isn't included.\nNo measured shift was compared for Cs.\nMeasured with Dy alone, in other stacks: about −0.25 V from a 1 nm cap, of which an unknown share reached the interface (Van Elshocht et al., Journal of Vacuum Science and Technology B 27, 209, 2009).\nCs: effective coordination number 7.2, with Cs–O bonds of 3.17 Å. Of its oxygens, 69% also bind Si and 36% Hf. Its depths have a standard deviation of 1.9 Å.\nDy: effective coordination number 5.2, with Dy–O bonds of 2.25 Å. Of its oxygens, 40% also bind Si and 63% Hf. Its depths have a standard deviation of 2.0 Å.\nAgainst the stack with no layer, Si–O–Si bridges change by −1.2 ± 0.2 a cell, and oxygens on just one Si by +2.4 ± 0.3. Against the blank, whose HfO₂ itself opens about two bridges, they change by +0.9 ± 0.2 and −1.7 ± 0.3.\nThickness added to the stack with no layer: +2.88 ± 0.03 Å. The melt was held 3.00 Å taller, by an assumed 41.4 Å³ for each added cation with its oxygen, so this thickness mostly repeats an input.\nGap of the whole slab: 4.81 ± 0.05 eV, against 5.09 in the blank. It is r²SCAN's mean of 3.81 eV, plus the 1.00 eV that HSE06 adds in 4 of the cells.\nIn r²SCAN the highest filled state lies 95% on O, with 22% in the two unmelted outer layers. In r²SCAN the lowest empty state lies 51% on O, 33% on Hf, 8% on Si, 6% on Dy, with 57% in the two unmelted outer layers. A state's shares are as our DFT code divides it among the atoms, and another division would give other shares.\nEnergy to take in a cation from Cs₂O (space group 166, relaxed in r²SCAN in VASP) and Dy₂O₃ (space group 206, relaxed in r²SCAN in VASP): −0.51 ± 0.03 eV. It includes what the fast quench leaves in the glass.\nThe learned potential is poor for open 4f shells, so it melted Y in place of Dy, and only the DFT relaxation tells the two apart. There Dy is trivalent, with its 4f electrons held in the core, so their levels are left out of the gap.\nr²SCAN's root mean square force on the melted atoms was 0.22 eV/Å before it relaxed them. The largest force left in a cell has a median of 0.10 eV/Å, and is at most 2.04.", "notes_on_the_results": {"known_limit": "Where our DFT code holds a lanthanide's 4f shell in the core, it uses pslibrary's PAW files with an added f projector. That projector was set by agreement with VASP, so a repeat in VASP isn't wholly independent. "}, "run_times": ["melt and quench of 2 cells with the learned potential PET-MAD, 64 runs (162 atoms): 1,912 to 5,877 s each on 4 vCPUs (AMD EPYC, Intel Xeon).", "r²SCAN relaxation in our DFT code, 126 runs (162 atoms): 134 to 1,678 s each on 16 vCPUs (AMD EPYC, Intel Xeon).", "HSE06 single point in our DFT code, 4 runs (162 atoms): 499 to 772 s each on 16 vCPUs (AMD EPYC)."]}